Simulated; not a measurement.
{"formula": "SrEuNbVO6", "space_group": "P1", "property": "magnetic ground state among collinear orders", "method": {"name": "r²SCAN+U (U = 1 eV on V)", "program": "dft", "known_error": "On oxides and halides with a U in our tests, it told rightly whether a magnet has a net moment or is an antiferromagnet in 158 of 184, missed measured ordered moments by 0.3 μB on average, and gave an order to 10 of 11 that really have none. Its competing phases and elements may have used any of our builds. Put on one zero, their energies agreed within 0.13 meV per atom in nine of ten, but about one magnetic run in fifty ended in another state."}, "notes": ["The moments are spins alone, and a site's is that within a sphere whose radius is about 0.4 of its atom's shortest bond.", "r²SCAN can make the volume of a compound of divalent Eu 5% too small.", "With a U, an order of the d orbitals can distort a crystal far more than it really does."], "caution": "Some of these results are doubtful; see the notes after them.", "values": {"magnetic_order": "antiferromagnetic", "kind_of_order_is_decided_in_this_method": true, "net_moment_μB_per_formula_unit": 0.0, "site_moments_μB": {"Eu": [6.58, -6.58], "Nb": [0.04, -0.04], "V": [1.55, -1.55]}, "list_of_orders": [{"order": "spins opposed in 3/5 of the V–V pairs at 5.59 Å, all at 5.64 Å, none of the Eu–V pairs at 3.39 Å and half at 3.43 Å", "energy_meV_per_magnetic_atom": -14.2}, {"order": "the ground state's order (spins opposed in 3/5 of the V–V pairs at 5.59 Å, all at 5.64 Å, all of the Eu–V pairs at 3.39 Å and half at 3.43 Å)", "energy_meV_per_magnetic_atom": -12.1}, {"order": "spins opposed in 2/5 of the V–V pairs at 5.59 Å, all at 5.64 Å, none of the Eu–V pairs at 3.39 Å and all at 3.43 Å", "energy_meV_per_magnetic_atom": -8.4}, {"order": "parallel spins", "energy_meV_per_magnetic_atom": 0}, {"order": "Eu opposed to V (spins opposed in none of the V–V pairs at 5.59 Å, none at 5.64 Å, all of the Eu–V pairs at 3.39 Å and all at 3.43 Å)", "energy_meV_per_magnetic_atom": 7.6}]}, "structure": {"cell": {"a": 5.545, "b": 5.548, "c": 5.609, "alpha": 60.41, "beta": 60.51, "gamma": 89.84}, "sites": [["Sr", "1a", 0, 0, 0], ["Eu", "1a", 0.4927, 0.4903, 0.0033], ["Nb", "1a", 0.2484, 0.7475, 0.502], ["V", "1a", 0.7483, 0.2478, 0.5019], ["O", "1a", 0.0263, 0.4828, 0.9933], ["O", "1a", 0.0427, 0.4614, 0.4942], ["O", "1a", 0.4599, 0.0406, 0.4981], ["O", "1a", 0.4744, 0.0183, 0.0107], ["O", "1a", 0.5528, 0.5523, 0.4705], ["O", "1a", 0.9352, 0.9347, 0.5465]], "relaxed_in": "r²SCAN+U (U = 1 eV on V)", "starting_structure": "a calculated one from the Materials Project"}, "ground_state": {"method": "r²SCAN+U", "program": "dft", "energy_above_hull_meV_per_atom": 4}, "notes_on_the_results": {"notes": ["By their coarse meshes of k-points, the list's energies can be several meV off.", "The crystal's relaxation began in space group F-43m with 10 atoms in the primitive cell, and didn't keep that symmetry.", "V spins are parallel out to 5.55 Å, and opposed in all of the V–V pairs at 5.61 Å and in all at 5.64 Å. Eu spins are parallel out to 5.55 Å, and opposed in all of the Eu–Eu pairs at 5.61 Å and in all at 5.64 Å. The spins form (001) layers 2.0 Å apart, two up and two down. In the usual cubic axes of the undistorted crystal, they are (100) layers.", "This is the lowest state found from 12 collinear starts. The list's distances and energies, per Eu or V atom, are from rougher runs with fewer k-points, on the structure to which parallel spins first relaxed. With the two compared states relaxed and with the full k-points, this state lies 19.0 meV per Eu or V atom below parallel spins. The order that is lowest in the list ends 0.7 meV per Eu or V atom above this one. The list leaves out further states, from −8.3 up.", "Parallel spins gain 8.8 meV per Eu or V atom by a distortion that changes the crystal's symmetry, to which an opposed order led, and the comparison allows for that.", "The electrons with a U may settle in several states, and this is the lowest that a search found in this cell. The orbitals with a U have less symmetry than the starting structure, and the atoms were free to follow. A run that starts from free atoms' orbitals, with high parallel spins, ends instead in another metallic state. That lies 12 meV per atom above the lowest state that a search of the orbitals finds, with both on a starting guess that a learned potential had relaxed and DFT hadn't.", "r²SCAN puts europium's filled 4f states too high, which often closes a gap. In that functional the crystal's electrons nearly fill whole bands, so the real one may well be a semiconductor."]}}